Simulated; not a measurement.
{"formula": "FeCo3", "space_group": "I4/mmm", "property": "plasma frequency and Fermi velocity", "method": {"name": "r²SCAN", "program": "The DFT code and BoltzTraP2 26.3.1", "known_error": "In our tests on 28 metals, its plasma frequencies missed the measured ones by 13% in the median and were mostly too high, most of all in the magnets Fe and FeSn, at 1.7 and 2.6 times the measured."}, "notes": ["BoltzTraP2 interpolated the bands from 399 irreducible k-points. The sums over the Fermi surface are at 300 K, without spin–orbit coupling. The plasma frequency is Drude's, unscreened. All electrons are taken to have one mean free path λ, which isn't calculated. Correlations that make electrons heavier are left out.", "These are the figures of the magnetic order that is given, and can change much with that order.", "The remaining notes are on the crystal's structure and ground state.", "r²SCAN puts the magnetic metals Cr, Fe and Co too low in energy beside many of their compounds, so one that has been made can seem unstable, most of all where that element is among its competing phases.", "r²SCAN can give a metal moments that are too large, or that the real one lacks, and can choose the wrong order."], "caution": "The crystal's structure or ground state is in some doubt; see the notes after the results.", "values": {"plasma_frequency_eV": 7.0, "rms_fermi_velocity_1e5_m_per_s": 5.88, "resistivity_times_mean_free_path_1e-16_ohm_m2": 7.2, "lowest_plasma_frequency_eV": 6.86, "highest_plasma_frequency_eV": 7.07, "resistivity_times_mean_free_path_along_best_axis_1e-16_ohm_m2": 6.77, "resistivity_times_mean_free_path_along_worst_axis_1e-16_ohm_m2": 8.25, "spin_polarisation_of_current_percent": 49}, "structure": {"cell": {"a": 3.549, "c": 7.016}, "sites": [["Fe", "2a", 0, 0, 0], ["Co", "2b", 0, 0, 0.5], ["Co", "4d", 0, 0.5, 0.25]], "relaxed_in": "r²SCAN", "starting_structure": "a calculated one from the Alexandria database"}, "ground_state": {"method": "r²SCAN", "program": "dft", "energy_above_hull_meV_per_atom": 108, "magnetic_order": "ferromagnetic"}, "notes_on_the_results": {"notes": ["The plasma frequency is 7.07 eV in the ab plane and 6.86 along c, with a root mean square of 7.00.", "The resistivity times λ is 6.77 × 10⁻¹⁶ Ω m² in the ab plane and 8.25 along c, with a harmonic mean of 7.20.", "The mean plasma frequency is 6.03 eV for the majority spin and 3.55 eV for the minority spin, which add in squares. In these sums the two spins have 0.13 and 0.47 states per eV and atom, with root-mean-square velocities of 10.8 and 3.37 × 10⁵ m/s. With one relaxation time, the current's spin polarisation is 49%, in favour of the majority spin.", "The remaining notes are on the crystal's structure and ground state.", "Another structure of this formula, one from the Materials Project in space group Pm-3m, lies 11 meV per atom below the crystal."]}, "run_times": {"this_property": ["r²SCAN single point with band energies (4 atoms, 4,800 k-points, bands at 153 k-points, spin-polarised): 26 s on 4 vCPUs (AMD EPYC).", "r²SCAN single point with band energies, 2 runs (4 atoms, 4,800 k-points, spin-polarised): 12 s (bands at 320 k-points) and 13 s (bands at 399 k-points) on 16 vCPUs (AMD EPYC).", "BoltzTraP2, band interpolation and Boltzmann transport, 2 runs (4 atoms, 12 bands): 26 s (399 irreducible k-points) and 27 s (153 irreducible k-points) on 4 vCPUs (AMD EPYC).", "Together these used 12 vCPU-minutes."]}}